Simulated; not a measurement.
{"formula": "Ac3Ta2N5S2", "space_group": "I4/mmm", "property": "orbital make-up of the electronic states", "method": {"name": "r²SCAN, with Löwdin's projections of the states", "program": "our DFT code", "known_error": "In our tests on 61 crystals, our DFT code and VASP agreed within 0.05 eV on a centre and 1 point on a share nine times in ten, but another choice of orbitals often changes a share by 10 to 60% of itself, and typically moves a centre by 0.1 eV, or by 0.3 for an early metal's d and 0.7 for a metal's p."}, "notes": ["Our DFT code projects the states on free atoms' orbitals, made orthogonal by Löwdin's method, and our own script averages over energy, so counts and shares are approximate.", "A shell's centre is the mean energy of the middle 80% of its filled states, over all its element's atoms, and its marks are the means around their 10% and 90% points. Its count includes its share of the bonds, so a formally empty shell has one too.", "What a shell has below the lowest energy that is counted, as in the 2s bands of N, O and F, is left out, so its count can be short.", "Energies are from the valence-band top, and states are counted down to −12 eV. A shell may have gaps between its marks, so its centre is a mean and needn't be a level. Weight in a distant band can pull a mark far out, and the centre too.", "The shares of the highest filled and the lowest empty state are means over any states that are degenerate with them. Those within 0.3 eV can differ, since a flatter band nearby can outweigh that state.", "The rest of the states lies in shells that aren't named, such as most elements' outer s, or in no orbital, as between the atoms. Most metals' empty p shells aren't projected on, so their neighbours' counts and shares take in part of that weight.", "The d shell of Ac is wide enough to take in part of the neighbours' states, so its weight in the filled states can be too high.", "The f shell of Ac is empty in the free atom, so its count is mixed in from other states, and its weight in the filled states depends much on the projection.", "r²SCAN puts the empty f levels of Ac too low, so their share of the lowest empty states can be too high.", "These states are calculated without spin–orbit coupling, which would split Ta 5d."], "structure": {"cell": {"a": 4.163, "c": 23.777}, "sites": [["Ac", "2a", 0, 0, 0], ["Ac", "4e", 0, 0, 0.1662], ["Ta", "4e", 0, 0, 0.4176], ["N", "2b", 0, 0, 0.5], ["N", "8g", 0, 0.5, 0.0901], ["S", "4e", 0, 0, 0.2998]], "relaxed_in": "r²SCAN", "starting_structure": "a calculated one from the Alexandria database"}, "values": {"filled_shells": {"Ac 6d": {"electrons_per_atom": 1.3, "centre_eV": -3.12, "lower_mark_eV": -6.5, "upper_mark_eV": -1.4}, "Ac 5f": {"electrons_per_atom": 0.4, "centre_eV": -2.53, "lower_mark_eV": -6.4, "upper_mark_eV": -0.9}, "Ta 5d": {"electrons_per_atom": 2.6, "centre_eV": -3.93, "lower_mark_eV": -5.1, "upper_mark_eV": -2.2}, "N 2p": {"electrons_per_atom": 4.0, "centre_eV": -2.76, "lower_mark_eV": -4.9, "upper_mark_eV": -0.8}, "S 3p": {"electrons_per_atom": 4.5, "centre_eV": -2.39, "lower_mark_eV": -3.8, "upper_mark_eV": -1.1}}, "shares_within_0.3_eV_of_the_valence_band_top_percent": {"N 2p": 86, "Ac 6d": 5, "Ac 5f": 5, "S 3p": 2, "the rest": 2}, "shares_within_0.3_eV_of_the_conduction_band_bottom_percent": {"Ta 5d": 78, "Ac 6d": 12, "N 2p": 6, "Ac 5f": 3, "the rest": 1}, "shares_of_the_highest_filled_state_percent": {"N 2p": 89, "Ac 5f": 7, "Ac 6d": 4, "the rest": 1}, "shares_of_the_lowest_empty_state_percent": {"Ta 5d": 84, "Ac 6d": 14, "Ac 5f": 2}}, "ground_state": {"method": "r²SCAN", "program": "our DFT code", "energy_above_hull_meV_per_atom": 0, "magnetic_order": "none"}, "notes_on_the_results": {"notes": ["The remaining notes are on the crystal's structure and ground state.", "At its size, the gap in r²SCAN is typically 20 to 40% too narrow, by our tests, and can be under half the real one."]}, "run_times": {"this_property": ["Our DFT code, r²SCAN single point with density of states (12 atoms, 7×7×7 k-mesh, 14×14×14 k-mesh for the density of states): 76 s on 16 vCPUs (Intel Xeon)."]}}